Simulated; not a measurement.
{"formula": "Zr2Mn2C3", "space_group": "C2/m", "property": "magnetic moments under pressure", "method": {"name": "r²SCAN, from cells of slightly less and more volume with the shape and atoms relaxed, at 0 K", "program": "dft", "known_error": "In our tests of r²SCAN on three strongly magnetic metals, the net moment's fall with pressure was within 12% of the measured one in two of them, but three times too small in YFe₂, and in 29 crystals whose d ln m/d ln V was 1 or more, another meta-GGA found no magnetic order in half, and typically differed by a factor of two in the rest."}, "notes": ["The remaining notes are on the crystal's structure and ground state.", "r²SCAN can give a metal moments that are too large, or that the real one lacks, and can choose the wrong order."], "caution": "The crystal's structure or ground state is in some doubt; see the notes after the results.", "values": {"log_moment_slope_with_log_volume": 1.7, "hydrostatic_bulk_modulus_GPa": 153}, "structure": {"cell": {"a": 10.776, "b": 3.199, "c": 5.244, "beta": 108.25}, "sites": [["Zr", "4i", 0.3863, 0, 0.157], ["Mn", "4i", 0.1484, 0, 0.3417], ["C", "2a", 0, 0, 0], ["C", "4i", 0.2462, 0, 0.7353]], "relaxed_in": "r²SCAN", "starting_structure": "a guess, made by putting other elements into a known structure and scaling its cell"}, "ground_state": {"method": "r²SCAN", "program": "dft", "energy_above_hull_meV_per_atom": 64, "magnetic_order": "antiferromagnetic"}, "notes_on_the_results": {"notes": ["With 2% less and more volume (steps of 0.02 in ln V), and the shape and atoms relaxed, in the same magnetic order, the pressure changes by +3.22 and −2.91 GPa, which is a bulk modulus of 153 GPa. Each 1% of volume changes a by 0.29%, b by 0.36% and c by 0.32%, and the angles too.", "The integral of the spin density's size, which is 0.94 μB per atom, changes by −3.45% when squeezed and by +3.35% when stretched, so d ln m/d ln V is 1.70.", "The remaining notes are on the crystal's structure and ground state.", "In its magnetic order, a distortion strains the crystal by up to 0.6% and shifts atoms by up to 0.05 Å, which is averaged out in the structure that is given."]}, "run_times": {"this_property": ["r²SCAN relaxation in a fixed cell, 9 runs (14 atoms, 560 k-points, spin-polarised): from 48 s (2 steps) to 88 s (5 steps) on 16 vCPUs (AMD EPYC), summing to 11 min."]}}